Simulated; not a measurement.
{"formula": "Ti3PdAl4", "space_group": "P4/mmm", "property": "orbital make-up of the electronic states", "method": {"name": "r²SCAN, with Löwdin's projections of the states", "program": "our DFT code", "known_error": "In our tests on 61 crystals, our DFT code and VASP agreed within 0.05 eV on a centre and 1 point on a share nine times in ten, but another choice of orbitals often changes a share by 10 to 60% of itself, and typically moves a centre by 0.1 eV, or by 0.3 for an early metal's d and 0.7 for a metal's p."}, "notes": ["Our DFT code projects the states on free atoms' orbitals, made orthogonal by Löwdin's method, and our own script averages over energy, so counts and shares are approximate.", "A shell's centre is the mean energy of the middle 80% of its filled states, over all its element's atoms, and its marks are the means around their 10% and 90% points. Its count includes its share of the bonds, so a formally empty shell has one too.", "Energies are from the Fermi level, and states are counted down to −12 eV, or −17 for Ti 3d and Al 3p. A shell may have gaps between its marks, so its centre is a mean and needn't be a level. Weight in a distant band can pull a mark far out, and the centre too.", "Densities of states are of both spins, and are converged to about 5%, except beside narrow peaks and in dips. Those at the Fermi level are averaged over about 0.1 eV, so beside a steep edge they take in its tail.", "The rest of the states lies in shells that aren't named, such as most elements' outer s, or in no orbital, as between the atoms. Most metals' empty p shells aren't projected on, so their neighbours' counts and shares take in part of that weight."], "values": {"filled_shells": {"Ti 3d": {"electrons_per_atom": 3.0, "centre_eV": -1.39, "lower_mark_eV": -3.8, "upper_mark_eV": -0.2}, "Pd 4d": {"electrons_per_atom": 9.4, "centre_eV": -4.16, "lower_mark_eV": -6.2, "upper_mark_eV": -2.2}, "Al 3p": {"electrons_per_atom": 2.4, "centre_eV": -3.27, "lower_mark_eV": -7.0, "upper_mark_eV": -0.9}}, "states_at_the_fermi_level_per_eV_per_atom": 0.62, "mean_states_per_eV_per_atom_in_ranges_from_the_fermi_level": {"−1.5 to 0 eV": 0.67, "−0.3 to 0 eV": 0.63, "0 to 0.3 eV": 0.6, "0 to 1.5 eV": 0.58}, "shares_at_the_fermi_level_percent": {"Ti 3d": 71, "Al 3p": 18, "Pd 4d": 4, "the rest": 7}, "states_at_the_fermi_level_per_eV_per_atom_of_its_element": {"Ti 3d": 1.17, "Pd 4d": 0.18, "Al 3p": 0.22}}, "structure": {"cell": {"a": 2.857, "c": 15.314}, "sites": [["Ti", "1a", 0, 0, 0], ["Ti", "2g", 0, 0, 0.2624], ["Pd", "1b", 0, 0, 0.5], ["Al", "2h", 0.5, 0.5, 0.1306], ["Al", "2h", 0.5, 0.5, 0.3894]], "relaxed_in": "r²SCAN", "starting_structure": "a calculated one from the Alexandria database"}, "ground_state": {"method": "r²SCAN", "program": "our DFT code", "energy_above_hull_meV_per_atom": 19, "magnetic_order": "none"}, "notes_on_the_results": {"notes": ["Within 1.5 eV of the Fermi level the density of states, per eV and atom and averaged over about 0.1 eV, is highest (0.87) at −0.65 eV. Within 1.5 eV of the Fermi level it is lowest (0.45) at +0.75 eV."]}, "run_times": {"this_property": ["Our DFT code, r²SCAN single point with density of states (8 atoms, 432 k-points, 2,645-point k-mesh for the density of states): 9 s on 16 vCPUs (AMD EPYC)."]}}